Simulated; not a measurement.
{"formula": "BaEr2CuO5", "space_group": "Pnma", "property": "the electronic and static permittivities, Born charges and optical vibrations at Γ", "method": {"name": "the dielectric response, starting from the crystal as relaxed in revPBE+D3", "program": "our DFT code", "run_in": "revPBE+D3", "as_run": ["Our DFT code calculated the response to a field and the vibrations at Γ by perturbation theory in revPBE+D3, for the relaxed crystal, in its magnetic order and averaged over that order's domains."], "by_quantity": ["birefringence: revPBE+D3, of the electrons alone, at long wavelengths; in size", "refractive index: revPBE+D3, of the electrons alone, at long wavelengths"], "in_general": "Perturbation theory gives the electronic permittivity and, except in most magnets, the Born charges. Where it can't take the ground state's functional, another stands in. Harmonic vibrations give the ions' part. Against measurements, r²SCAN's electronic permittivity was typically 5% off (HSE06's 2%), at worst 31% high or 66% low, and the top frequency 3%. Across 120 crystals, r²SCAN's static permittivity was typically 4% off below 20, and 21% above. Our DFT code gives the electrons' response and force constants. A repeat uses VASP. Our own scripts take slopes where runs give only forces or Berry phases, impose symmetry and sum rules, find the modes, and apply Gonze and Lee's formulas.", "caveats": ["In our tests r²SCAN's ε∞ was 7% above measurement in GaAs, but 29% in Cu₂O, whose band edge has d states.", "Our PAW files hold the 4f electrons of Er in the core, as those of a trivalent ion, so its 4f moments and levels are left out unless a method treats that shell by name."]}, "notes": ["Our DFT code calculated the response to a field and the vibrations at Γ by perturbation theory in revPBE+D3, for the relaxed crystal, in its magnetic order and averaged over that order's domains."], "caution": "Some of these results are doubtful; see the notes after them.", "values": {"electronic_permittivity": 6.35, "static_permittivity": 20.1, "refractive_index": 2.519, "birefringence": 0.506, "lowest_optical_vibration_at_Γ_in_cm⁻¹": 62, "highest_vibration_at_Γ_without_the_longitudinal_shift_in_cm⁻¹": 598, "highest_vibration_at_Γ_with_the_longitudinal_shift_in_cm⁻¹": 600}, "structure": {"cell": {"a": 12.079, "b": 5.628, "c": 7.093}, "sites": [["Ba", "4c", 0.0949, 0.25, 0.0707], ["Er", "4c", 0.2123, 0.25, 0.6157], ["Er", "4c", 0.4259, 0.25, 0.8977], ["Cu", "4c", 0.3389, 0.25, 0.2832], ["O", "4c", 0.4001, 0.25, 0.5836], ["O", "8d", 0.0669, -0.0046, 0.6632], ["O", "8d", 0.2269, 0.0024, 0.358]], "relaxed_in": "revPBE+D3", "starting_structure": "a measured one from the Crystallography Open Database"}, "notes_on_the_results": {"notes": ["Electronic permittivity ε∞, with the ions held: 6.93 along a, 7.29 along b and 4.82 along c, with a mean of 6.35. Well below the gap and above the vibrations, the mean gives a refractive index of 2.519, and the birefringence is 0.506. In revPBE+D3, whose gaps are usually too narrow, the least direct gap is only 0.89 eV, so the index and the figures that follow from it may be too large. In our tests r²SCAN's ε∞ was 7% above measurement in GaAs, but 29% in Cu₂O, whose band edge has d states.", "Born charges in e, as means over directions, with their range over an element's sites: Ba +2.86, Er +3.66 to +4.16, Cu +1.51, O −2.63 to −2.37.", "Static permittivity, with the ions free and the cell held: 19.6 along a, 21.2 along b and 19.6 along c, with a mean of 20.1. Of the 13.8 that the ions add to the mean, 2.05 comes from the vibration at 260 cm⁻¹ (kinetic energy 73% O and 19% Er), 1.71 from that at 199 cm⁻¹ (46% O, 34% Cu and 21% Er) and 1.29 from that at 95 cm⁻¹ (75% Ba and 16% Er). The lowest vibration that adds 0.1 or more is at 92 cm⁻¹ (54% Ba and 40% Er), and adds 0.19. The polar vibrations' mean frequency, weighted by what each adds and taken over inverse squares, is 166 cm⁻¹.", "Optical vibrations at Γ, without the longitudinal shift, run from 62 to 598 cm⁻¹, and number 105. The lowest one's kinetic energy is 58% Er, 18% Ba, 14% O and 10% Cu, and the highest one's 100% O. With the field that a long polar wave brings, the highest frequency in any direction is 600 cm⁻¹."], "on_the_method": {"caveats": ["In revPBE+D3, whose gaps are usually too narrow, the least direct gap is only 0.89 eV, so the index and the figures that follow from it may be too large."]}}, "run_times": {"this_calculation": ["Our DFT code, revPBE+D3 DFPT Γ-point phonons, permittivity and Born charges with their ground state (72 atoms, 32 k-points, 144-point k-mesh for the field's response in a reduced basis, spin-polarised): 10 h on 32 vCPUs (AMD EPYC)."]}}